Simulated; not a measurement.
{"formula": "Ti2V5Mo4", "space_group": "C2/m", "property": "electric field gradients and quadrupole couplings", "method": {"name": "r²SCAN", "program": "dft", "known_error": "In our tests on 74 crystals, 83 quadrupole couplings of various elements lay typically 10% from the measured ones, and within 25% four times in five, though small ones can be far off."}, "notes": ["The gradients are for atoms at rest. Vzz is the tensor's principal value of largest size. A coupling is the size of eQVzz/h, for the isotope's tabulated quadrupole moment Q (Stone, IAEA, INDC(NDS)-0833, 2021). A site's number counts its element's sites in the structure's order."], "caution": "Some of these results are doubtful; see the notes after them.", "structure": {"cell": {"a": 15.464, "b": 3.092, "c": 7.047, "beta": 107.25}, "sites": [["Ti", "4i", 0.0908, 0, 0.4574], ["V", "2a", 0, 0, 0], ["V", "4i", 0.1812, 0, 0.9106], ["V", "4i", 0.2651, 0, 0.3536], ["Mo", "4i", 0.3604, 0, 0.815], ["Mo", "4i", 0.4479, 0, 0.2599]], "relaxed_in": "r²SCAN", "starting_structure": "a calculated one from the Alexandria database"}, "values": {"sites": {"Ti": {"Vzz_1e21_V_per_m2": -1.03, "asymmetry": 0.44, "isotope": "49Ti", "quadrupole_coupling_size_MHz": 6.17, "highest_NQR_line_MHz": 1.29}, "V1": {"Vzz_1e21_V_per_m2": -1.07, "asymmetry": 0.02, "Vzz_axis": "at 88° to its shortest bond (to Mo)", "isotope": "51V", "quadrupole_coupling_size_MHz": 1.35, "highest_NQR_line_MHz": 0.289}, "V2": {"Vzz_1e21_V_per_m2": 0.57, "asymmetry": 0.95, "Vzz_axis": "at 39° to its shortest bond (to Mo)", "isotope": "51V", "quadrupole_coupling_size_MHz": 0.711, "highest_NQR_line_MHz": 0.138}, "V3": {"Vzz_1e21_V_per_m2": 0.99, "asymmetry": 0.21, "Vzz_axis": "at 39° to its shortest bond (to Mo)", "isotope": "51V", "quadrupole_coupling_size_MHz": 1.24, "highest_NQR_line_MHz": 0.265}, "Mo1": {"Vzz_1e21_V_per_m2": 2.23, "asymmetry": 0.85, "isotope": "95Mo", "quadrupole_coupling_size_MHz": 1.18, "highest_NQR_line_MHz": 0.321}, "Mo2": {"Vzz_1e21_V_per_m2": 1.62, "asymmetry": 0.43, "isotope": "95Mo", "quadrupole_coupling_size_MHz": 0.863, "highest_NQR_line_MHz": 0.25}}}, "ground_state": {"method": "r²SCAN", "program": "dft", "energy_above_hull_meV_per_atom": 45, "magnetic_order": "none"}, "notes_on_the_results": {"notes": ["At V2, a coarser mesh of k-points changes the gradient by 9%.", "By Löwdin's projections, V1's d orbitals hold 3.90 electrons, and dxy + dx²−y² − (dxz + dyz)/2 − dz² is −0.03, with z along the axis of Vzz; V2's d orbitals hold 3.94 electrons, and dxy + dx²−y² − (dxz + dyz)/2 − dz² is −0.08, with z along the axis of Vzz; V3's d orbitals hold 3.96 electrons, and dxy + dx²−y² − (dxz + dyz)/2 − dz² is −0.09, with z along the axis of Vzz. These counts move charge from anions to cations, so they compare only between sites with like neighbours, and to about 0.03 electron. A positive imbalance makes Vzz more positive, but uneven p orbitals, which aren't counted, often outweigh it.", "At Ti, Mo1 and Mo2, a coarser mesh of k-points may change the gradient by up to a quarter, or by 0.04 × 10²¹ V/m² where it is small.", "Where the asymmetry is near 1, Vzz's sign and axis say little."]}, "run_times": {"this_property": ["r²SCAN single point with electric field gradients, 2 runs (11 atoms): 18 s (648 k-points) and 21 s (1,323 k-points) on 16 vCPUs (AMD EPYC).", "r²SCAN single point (11 atoms, 648 k-points): 27 s on 16 vCPUs (AMD EPYC).", "Together these used 18 vCPU-minutes."]}}